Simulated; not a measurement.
{"title": "On fluorinated α-Al₂O₃(0001), with 15.3 F per nm², one Al atom takes 1 SCH₃ in exchange for the surface's halide", "sort": "ligand exchange", "process": "A model of a step in thermal atomic layer etching. Materials and reagents are varied systematically, so this pair needn't be a known or workable etch.", "surface": "fluorinated α-Al₂O₃(0001), with 15.3 F per nm². The reacting atom is one of the top Al atoms, chosen for its bonds to F. It starts with 3 O and 3 F as neighbours, of which no F is terminal.", "notation": "Each energy is that of its equation's right side less the left, so it's negative where energy is released. What isn't in square brackets is a gas.", "series": [{"series": "On fluorides and fluorinated surfaces, a metal atom takes 1 SCH₃ in exchange for the surface's halide", "what_changes": "the surface", "here": "fluorinated α-Al₂O₃(0001), with 15.3 F per nm²"}, {"series": "On fluorinated α-Al₂O₃(0001), with 15.3 F per nm², one Al atom takes 1 of an anionic ligand in exchange for the surface's halide", "what_changes": "the ligand", "here": "SCH₃"}, {"series": "On fluorinated α-Al₂O₃(0001), with 15.3 F per nm², one Al atom takes one SCH₃ after another", "what_changes": "their number", "here": 1}], "method": {"slab": "The slab was cut from the bulk crystal, with 4 Al–O₃–Al layers, of which the lowest is held. Each outer Al and its three O were replaced by three F. Its back has the same ending, which is held too. For this record DFT relaxed all but the 28 held atoms of the slab's 126 (Al₄₂O₄₂F₄₂), in a periodic cell of 12.58 by 12.58 Å at 120° (1.37 nm²) that is 25 Å high.", "dft": "Plane-wave PAW DFT in our DFT code, with a cutoff of 570 eV (around which the plane waves fade out), the Γ point alone, Gaussian smearing of 0.02 eV and a dipole correction. Each gas is one molecule in a box, at the same cutoff. Structures were converged on r²SCAN+rVV10's own forces, to 0.03 eV/Å unless a doubt says otherwise, by our optimiser, in which a learned potential only chooses the next point. Each energy is then a single point with a search for lower electronic states, magnetic ones included. The values in HSE06-D3(BJ), rev-vdW-DF2, RPBE and ωB97M-V are such single points on r²SCAN+rVV10's structures, and not those methods' own minima or saddles. RPBE has no dispersion term, so can put a state that dispersion binds, as it does a large adsorbed molecule, far too high.", "search": "Each changed surface was searched with the potential PET-MAD-S 1.6, learned from r²SCAN without spin, with D3(BJ) added, in 144 to 480 relaxations from random starts, short hot dynamics, ligands placed anew and hops of anions. Only forms in which every ligand is whole and bonded to the reacting atom, and no other metal atom has moved by over 1.6 Å, were counted. Those counts include a deeper search, from new starts and with more moves of anions, for the surface without its Al atom and 3 F. The vacancy was also searched without the limit on moves, which gained 0.1 eV at most. Molecules' shapes and spins were searched with the learned potential OrbMol-v2. DFT relaxed the lowest one or few of each, and its own lowest is given. A lower form may exist."}, "known_errors": ["This sort missed our check against the temperatures at which chlorosilanes and TiCl₄ begin to etch fluoride powders, which tests only an order. Over 17 cases, the energy of an atom's whole removal from one flat face in r²SCAN+rVV10 put 28 of 38 like pairs (74%) in the measured order, where the mark was 75% and chance gives 50%. Those cases rest on seven slabs, and no other ligand or sort of surface was tested.", "A search with twice the effort and another seed led DFT to a form of one of the changed surfaces over 0.1 eV lower in 11 of 46 repeated cases (by up to 1.33 eV). Those repeats were made without any deeper search. On halides, slabs with 1.5 to 2.1 times the atoms changed 12 cases' energies by 0.076 eV on average (2.1% of their mean size), and by at most 0.22. VASP, on the same structures and where it found the same total moments, changed 26 cases' energies by 0.035 eV on average (1.3% of their mean size), and by at most 0.18. A finer k-mesh changed 24 cases' energies by 0.007 eV on average (0.2% of their mean size), and by at most 0.08.", "With two or more ligands on the atom, one search alone can miss a far lower form. ", "Molecules and crystals passed our check of the changes between like cases, against measured or tabulated enthalpies, which include the vibrations that these energies lack. r²SCAN+rVV10's mean errors, with their shares of the enthalpies' mean size, were 0.17 eV (5%) for 19 sublimations of halides, 0.10 eV (9%) for 13 gaseous dimers and adducts, 0.31 eV (33%) for 9 gas reactions that each exchange two to four F for Cl (half of it from InF₃ alone) and 0.33 eV (35%) for 4 reactions that form gaseous acetylacetonates. In the first two groups its values mostly lie above the enthalpies. On r²SCAN+rVV10's structures the four shares were 4, 8, 50 and 52% in HSE06-D3(BJ); 11, 10, 39 and 46% in rev-vdW-DF2; 43, 42, 41 and 53% in RPBE; 4, 5, 35 and 24% in ωB97M-V.", "Energies are electronic ones, extrapolated to no smearing, with no zero-point, thermal or entropy terms and no spin–orbit coupling. They hold for this slab and coverage, and the slab's size wasn't varied for this case.", "These are differences between minima. No barrier was calculated, nor any decomposition of the ligands, and each gas is the one written molecule, though some would condense or form larger ones."], "doubts": ["Its metal atoms are sixfold, under a closed layer of bridging F, so it's probably far less reactive than a rough fluorinated surface."], "values": [{"quantity": "energy to take up the last ligand from its acid", "definition": "[the starting surface] + CH₃SH → [the surface with 1 SCH₃ on its Al atom and 1 F fewer] + HF", "eV": {"r²SCAN+rVV10": 1.68, "HSE06-D3(BJ)": 1.36, "rev-vdW-DF2": 1.57, "RPBE": 1.97, "ωB97M-V": 1.58}, "agreement": "The 4 methods with dispersion agree on the sign, and span 0.32 eV, or 19% of r²SCAN+rVV10's value. RPBE, without dispersion, has the same sign as r²SCAN+rVV10."}, {"quantity": "energy for the atom to leave with its ligands", "definition": "[the surface with 1 SCH₃ on its Al atom and 1 F fewer] → [the surface without its Al atom and 3 F] + AlF₂(SCH₃)", "eV": {"r²SCAN+rVV10": 3.9, "HSE06-D3(BJ)": 3.87, "rev-vdW-DF2": 3.13, "RPBE": 1.15, "ωB97M-V": 3.82}, "agreement": "The 4 methods with dispersion agree on the sign, and span 0.77 eV, or 20% of r²SCAN+rVV10's value. RPBE, without dispersion, has the same sign as r²SCAN+rVV10."}, {"quantity": "energy for the atom to leave as its plain halide", "definition": "[the starting surface] → [the surface without its Al atom and 3 F] + AlF₃", "eV": {"r²SCAN+rVV10": 4.86, "HSE06-D3(BJ)": 4.6, "rev-vdW-DF2": 4.01, "RPBE": 2.45, "ωB97M-V": 4.67}, "agreement": "The 4 methods with dispersion agree on the sign, and span 0.85 eV, or 17% of r²SCAN+rVV10's value. RPBE, without dispersion, has the same sign as r²SCAN+rVV10."}, {"quantity": "energy of the whole removal from this site", "definition": "[the starting surface] + CH₃SH → [the surface without its Al atom and 3 F] + AlF₂(SCH₃) + HF", "eV": {"r²SCAN+rVV10": 5.58, "HSE06-D3(BJ)": 5.23, "rev-vdW-DF2": 4.71, "RPBE": 3.12, "ωB97M-V": 5.4}, "agreement": "The 4 methods with dispersion agree on the sign, and span 0.87 eV, or 16% of r²SCAN+rVV10's value. RPBE, without dispersion, has the same sign as r²SCAN+rVV10."}], "states": {"about": "All of these are r²SCAN+rVV10's, unless a key names another method. An atom's number is its place in the cell, and a bonded neighbour is any atom within about 1.3 times the sum of the covalent radii. A slab's gap and edges are those of the whole thin slab at its k-points, surface states and underside included, so they aren't the material's own. Where a molecule has no bound empty level, its LUMO is a state of its box. The dipole is the whole cell's, and is positive where its positive end is on top. Numbers differ from state to state. Positions are those of the reacting atom, its ligands and their bonded neighbours, or of the atoms around a vacancy, with the vacuum along +z.", "each": [{"state": "the starting surface", "formula": "Al₄₂O₄₂F₄₂", "bonded_neighbours_Å": {"Al104": "F113 1.76, F116 1.76, F120 1.76, O79 1.92, O74 1.92, O73 1.92"}, "bonds_that_tie_it_to_the_surface_Å": {"Al104": [1.76, 1.76, 1.76, 1.92, 1.92, 1.92]}, "bader_charges_e": {"Al104": 2.62}, "gap_eV": {"r²SCAN+rVV10": 7.71, "HSE06-D3(BJ)": 8.7}, "band_edges_from_the_vacuum_eV": {"r²SCAN+rVV10": {"highest_filled": -9.32, "lowest_empty": -1.61}, "HSE06-D3(BJ)": {"highest_filled": -10.19, "lowest_empty": -1.5}}, "dipole_e_Å": -0.04, "positions_Å": "O73 1.11 0.96 10.24; O74 0.28 -1.44 10.24; O79 -1.39 0.48 10.24; Al104 0.00 0.00 11.48; F113 1.52 -0.31 12.31; F116 -1.03 -1.15 12.31; F120 -0.49 1.47 12.31"}, {"state": "the surface with 1 SCH₃ on its Al atom and 1 F fewer", "formula": "Al₄₂CH₃SO₄₂F₄₁", "other_starts_relaxed_by_dft_lie_higher_by_eV": [0.0, 0.48], "bonded_neighbours_Å": {"Al104": "F116 1.77, F113 1.78, O74 1.93, O73 1.94, O79 1.96, S126 2.25"}, "bonds_that_tie_it_to_the_surface_Å": {"Al104": [1.77, 1.78, 1.93, 1.94, 1.96]}, "ligands'_bonds_to_metal_atoms_Å": ["SCH₃: S126–Al92 2.41, S126–Al104 2.25"], "rise_from_its_starting_place_Å": 0.07, "bader_charges_e": {"Al104": 2.58, "S126": -0.83, "sum over the ligands": -0.72}, "gap_eV": {"r²SCAN+rVV10": 5.94, "HSE06-D3(BJ)": 6.68}, "band_edges_from_the_vacuum_eV": {"r²SCAN+rVV10": {"highest_filled": -7.15, "lowest_empty": -1.21}, "HSE06-D3(BJ)": {"highest_filled": -7.77, "lowest_empty": -1.09}}, "dipole_e_Å": 0.26, "positions_Å": "O73 1.11 0.96 10.29; O74 0.27 -1.45 10.24; O79 -1.38 0.49 10.30; Al92 -1.82 2.09 11.22; Al104 0.04 -0.05 11.54; F113 1.63 -0.49 12.23; F116 -1.03 -1.23 12.32; S126 -0.27 1.63 13.01; C127 -1.28 0.99 14.39; H128 -0.58 0.76 15.19; H129 -1.84 0.11 14.11; H130 -1.96 1.78 14.70"}, {"state": "CH₃SH", "formula": "CH₄S", "bonded_neighbours_Å": {"H1": "S2 1.34"}, "bader_charges_e": {"H1": -0.06, "S2": 0.02}}, {"state": "HF", "formula": "HF", "bonded_neighbours_Å": {"H1": "F2 0.92"}, "bader_charges_e": {"H1": 0.72, "F2": -0.72}}, {"state": "the surface without its Al atom and 3 F", "formula": "Al₄₁O₄₂F₃₉", "bonded_neighbours_Å": {"O74": "Al96 1.75, Al70 1.79, Al62 1.88", "O79": "Al92 1.75, Al69 1.79, Al62 1.88", "O73": "Al95 1.75, Al67 1.79, Al62 1.88", "Al96": "O74 1.75, O78 1.82, O83 1.86, F112 1.85, F118 1.86", "Al92": "O79 1.75, O76 1.82, O82 1.86, F106 1.85, F116 1.86", "Al95": "O73 1.75, O81 1.82, O88 1.86, F115 1.85, F111 1.86", "F116": "Al103 1.78, Al92 1.86", "F111": "Al99 1.78, Al95 1.86"}, "gap_eV": {"r²SCAN+rVV10": 6.72, "HSE06-D3(BJ)": 7.78}, "dipole_e_Å": 0.28, "positions_Å": "O73 7.45 11.89 10.23; O74 6.58 9.39 10.23; O79 4.84 11.39 10.23; Al92 4.46 12.93 10.98; Al95 8.96 11.46 10.98; Al96 5.44 8.29 10.98; F111 8.82 12.80 12.26; F116 3.37 12.13 12.26"}, {"state": "AlF₂(SCH₃)", "formula": "AlCH₃SF₂", "bonded_neighbours_Å": {"Al1": "F3 1.64, F2 1.64, S4 2.14"}, "bader_charges_e": {"Al1": 2.49, "F2": -0.88, "F3": -0.88, "S4": -0.81}, "homo_lumo_gap_eV": {"r²SCAN+rVV10": 5.18, "HSE06-D3(BJ)": 5.7}, "positions_Å": "Al1 7.18 7.48 7.92; F2 7.87 7.62 6.44; F3 6.06 6.31 8.16; S4 7.73 8.81 9.51; C5 9.02 9.82 8.66; H6 8.69 10.13 7.67; H7 9.95 9.26 8.59; H8 9.17 10.70 9.28"}, {"state": "AlF₃", "formula": "AlF₃", "bonded_neighbours_Å": {"Al1": "F4 1.63, F3 1.63, F2 1.63"}, "bader_charges_e": {"Al1": 2.6, "F4": -0.87}}]}, "run_times": ["r²SCAN+rVV10 relaxation in our DFT code, with the learned potential PET-MAD choosing the steps, 6 runs (122 to 130 atoms): 31 to 124 s each on 16 vCPUs (AMD EPYC, Intel Xeon).", "r²SCAN+rVV10 single point in our DFT code, with a search for lower electronic states, 6 runs (122 to 130 atoms): 44 to 105 s each on 16 vCPUs (AMD EPYC, Intel Xeon, Intel Xeon 6975P-C).", "search for low forms with the learned potential PET-MAD and D3(BJ), 5 runs (122 to 130 atoms): 1,740 to 4,270 s each on 16 vCPUs (AMD EPYC, Intel Xeon).", "search for low forms with the learned potential PET-MAD and D3(BJ) (126 atoms): 1,660 s on 32 vCPUs (Intel Xeon).", "rev-vdW-DF2 single point in our DFT code, with a search for lower electronic states, 4 runs (122 to 130 atoms): 33 to 86 s each on 16 vCPUs (AMD EPYC, AMD EPYC 9755, Intel Xeon).", "RPBE single point in our DFT code, with a search for lower electronic states, 4 runs (122 to 130 atoms): 27 to 49 s each on 16 vCPUs (AMD EPYC, AMD EPYC 9755).", "HSE06-D3(BJ) single point in our DFT code, with a search for lower electronic states, 3 runs (122 to 126 atoms): 11 to 13 s each on one H200.", "ωB97M-V single point in our DFT code, with a search for lower electronic states, 3 runs (122 to 126 atoms): 25 to 26 s each on one H200.", "HSE06-D3(BJ) single point in our DFT code, with a search for lower electronic states (130 atoms): 16 s on one H100.", "ωB97M-V single point in our DFT code, with a search for lower electronic states (130 atoms): 32 s on one H100.", "search for a molecule's low forms with the learned potential OrbMol-v2, 4 runs (2 to 8 atoms): 11 to 26 s each on 8 vCPUs (AMD EPYC).", "r²SCAN+rVV10 relaxation of a molecule in our DFT code, with the learned potential OrbMol-v2 choosing the steps, 4 runs (2 to 8 atoms): 12 to 30 s each on 16 vCPUs (AMD EPYC).", "r²SCAN+rVV10 single point of a molecule in our DFT code, with a search for lower electronic states, 4 runs (2 to 8 atoms): 29 to 41 s each on 8 vCPUs (AMD EPYC).", "rev-vdW-DF2 single point of a molecule in our DFT code, with a search for lower electronic states, 4 runs (2 to 8 atoms): 18 to 44 s each on 8 vCPUs (AMD EPYC).", "RPBE single point of a molecule in our DFT code, with a search for lower electronic states, 4 runs (2 to 8 atoms): 9 to 27 s each on 8 vCPUs (AMD EPYC).", "HSE06-D3(BJ) single point of a molecule in our DFT code, with a search for lower electronic states, 4 runs (2 to 8 atoms): 19 to 56 s each on 8 vCPUs (AMD EPYC).", "ωB97M-V single point of a molecule in our DFT code, with a search for lower electronic states, 3 runs (2 to 6 atoms): 63 to 85 s each on 8 vCPUs (AMD EPYC).", "a run of our DFT code that needed more memory (8 atoms): 38 s on 8 vCPUs (AMD EPYC).", "ωB97M-V single point of a molecule in our DFT code, with a search for lower electronic states (8 atoms): 141 s on 16 vCPUs (AMD EPYC)."]}